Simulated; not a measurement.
{"formula": "As2Se3", "space_group": "P2_1/c", "property": "point defect", "of": {"defect": "interstitial Co"}, "method": {"name": "HSE06 supercell at one k-point, with the atoms relaxed from where r²SCAN+rVV10 left them after a search in PBEsol, and corrected for its size, with r²SCAN+rVV10's changes of energy in a larger supercell of 120 atoms", "program": "VASP 6.6.1, with our DFT code for the band gap and the permittivities, and pydefect 0.10.1 for the correction", "known_error": "Twelve levels of V to Ni in five semiconductors, none an oxide or halide, lay 0.2 eV too near the valence band on average and up to 0.75; those tests had no larger supercell and no relaxation in the hybrid. This method failed a later check on impurities of many sorts, though it would have passed without the cases in Ge. It missed 11 of 52 measured levels, and we allowed at most a fifth. With each missed one put at a band edge, it was off by 17% of the gap on average, and a guess of mid-gap by 24%. That leaves out 54 more, which it hadn't settled or hadn't been run for. Of the 33 in hosts other than Ge it missed 2, and was off by 9%, against that guess's 24%."}, "notes": ["Charges from +3 to −1 were calculated, in a supercell of 60 atoms whose images lie 10.0 Å apart. There, at one mean-value k-point, away from Γ, VASP relaxed 76 defect structures with PBEsol, and then, with r²SCAN+rVV10, the best at each charge that the defect held. A relaxation stops, often at its first step in the second functional, once it is predicted to gain under 4 meV more in the first or 8 meV in the second, and that gain is counted. One that runs out of steps may have up to 50 meV left. The size correction (after Kumagai and Oba) uses a static permittivity of 7.4 to 14.9 by axis.", "Only its likeliest places were calculated, so a lower one may have been missed.", "The remaining notes are on the crystal's structure and ground state.", "The gap in r²SCAN+rVV10 is typically 20 to 30% too narrow, by our tests."], "caution": "Some of these results are doubtful; see the notes after them.", "structure": {"cell": {"a": 4.327, "b": 10.001, "c": 12.799, "beta": 109.23}, "sites": [["As", "4e", 0.1074, 0.1756, 0.4892], ["As", "4e", 0.374, 0.1972, 0.7646], ["Se", "4e", 0.1291, 0.6195, 0.5972], ["Se", "4e", 0.3164, 0.0914, 0.3468], ["Se", "4e", 0.4409, 0.7022, 0.3782]], "relaxed_in": "r²SCAN+rVV10", "starting_structure": "a measured one from the Crystallography Open Database"}, "values": {"stable_charges": null, "transition_levels": null}, "ground_state": {"method": "r²SCAN+rVV10", "program": "our DFT code", "energy_above_hull_meV_per_atom": 0, "magnetic_order": "none"}, "notes_on_the_results": {"notes": ["VASP then relaxed the perfect cell and five of the defect's structures in HSE06, on the same lattice but without dispersion forces. The perfect cell's atoms moved by up to 0.04 Å, which gained 0.13 eV, and the defect's structures were given the same moves beforehand. The valence-band top is the perfect cell's highest level, moved by r²SCAN's step from its k-point to the true top. The gap of 2.07 eV is HSE06's by our DFT code on r²SCAN's structure, plus the 0.07 eV by which relaxing widened it at the cell's k-point.", "With r²SCAN+rVV10, VASP also relaxed the states that are stable or nearly so in a larger supercell, of 120 atoms whose images lie 15.7 Å apart, and corrected them likewise. That changed their energies by +0.13 eV at +3, +0.02 eV at +2, +0.01 eV at +1, −0.02 eV at 0 and −0.07 eV at −1. HSE06 wasn't run in that cell, and its energies at those charges are given the same changes.", "Its levels in HSE06 aren't settled, since not every run finished soundly.", "Counting from the valence-band top, the study from r²SCAN+rVV10's energies, in HSE06's gap of 2.00 eV on r²SCAN's structure, has (+2/+1) at 0.37 eV; (+1/−1) at 1.32 eV.", "These further numbers aren't settled. By HSE06's own states, at +3, +2, +1 and −1, (+2/+1) lies 0.24 eV above the valence-band top, and (+1/−1) lies 0.16 eV below the conduction-band bottom.", "The functionals r²SCAN+rVV10 and DD-RSH-CAM agree that this defect can turn positive (a donor level), but not on whether it can also turn negative (an acceptor level): in r²SCAN+rVV10 it is stable at a charge of +2, +1 and −1; in DD-RSH-CAM at +2, +1 and 0. A level counts here however deep it is, and needn't dope the crystal. The defect has no settled list of charges in HSE06. The one level that can be compared is (+2/+1): r²SCAN+rVV10 and DD-RSH-CAM put it 18% and 15% of the way up their gaps, and differ by 3% of the gap. Levels that aren't settled in HSE06 are left out of this comparison, and the functionals may differ more on those. These results aren't independent: each hybrid starts from r²SCAN+rVV10's structures and spins and tries no other charge, and r²SCAN+rVV10 takes HSE06's band edges."]}, "run_times": {"this_property": ["Our DFT code, r²SCAN single point (20 atoms, 20 k-points): 11 s on 4 vCPUs (AMD EPYC).", "Our DFT code, r²SCAN single point (20 atoms, 84 k-points): 28 s on 16 vCPUs (Intel Xeon).", "Our DFT code, r²SCAN single point with band energies, 4 runs (20 atoms): from 7 s (48 k-points, bands at 4 k-points) to 19 s (20 k-points, bands at 61 k-points) on 16 vCPUs, summing to 57 s.", "Our DFT code, HSE06 single point with band energies (20 atoms, 24 k-points, bands at 6 k-points): 3.5 min on 32 vCPUs (AMD EPYC).", "Our DFT code, r²SCAN DFPT Γ-point phonons, permittivity and Born charges with their ground state (20 atoms, 45 k-points, 140-point k-mesh for the density and further k-points of its own for the field's response): 4.2 min on 16 vCPUs (AMD EPYC).", "pydefect, finite-size charge corrections, 86 runs: 2 to 3 s each on 4 vCPUs, summing to 3.0 min.", "Its runs, timed or not, include those on the perfect crystal, and the semilocal search for the defect's structures."]}}